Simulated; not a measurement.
{"title": "On SrF₂(111), one Sr atom takes 1 I in exchange for the surface's halide", "sort": "ligand exchange", "process": "A model of a step in thermal atomic layer etching. Materials and reagents are varied systematically, so this pair needn't be a known or workable etch.", "surface": "SrF₂(111). The reacting atom is one of the top Sr atoms, chosen for its low coordination. It starts with 7 F as neighbours, of which no F is terminal.", "notation": "Each energy is that of its equation's right side less the left, so it's negative where energy is released. What isn't in square brackets is a gas.", "series": [{"series": "On fluorides and fluorinated surfaces, a metal atom takes 1 I in exchange for the surface's halide", "what_changes": "the surface", "here": "SrF₂(111)"}, {"series": "On the (111) face of a fluorite difluoride, a metal atom takes 1 I in exchange for the surface's halide", "what_changes": "the compound", "here": "SrF₂"}, {"series": "On SrF₂(111), one Sr atom takes 1 of an anionic ligand in exchange for the surface's halide", "what_changes": "the ligand", "here": "I"}, {"series": "On SrF₂(111), one Sr atom takes one I after another", "what_changes": "their number", "here": 1}], "method": {"slab": "The slab was cut from the crystal, at r²SCAN+rVV10's lattice, as a stoichiometric and nonpolar one whose ending the learned potential PET-MAD chose. Both its sides were relaxed in r²SCAN+rVV10 before its lowest atoms were held. For this record DFT relaxed all but the 18 held atoms of the slab's 81 (Sr₂₇F₅₄), in a periodic cell of 12.23 by 12.23 Å at 60° (1.29 nm²) that is 27.5 Å high.", "dft": "Plane-wave PAW DFT in our DFT code, with a cutoff of 570 eV (around which the plane waves fade out), the Γ point alone, Gaussian smearing of 0.02 eV and a dipole correction. Each gas is one molecule in a box, at the same cutoff. Structures were converged on r²SCAN+rVV10's own forces, to 0.03 eV/Å unless a doubt says otherwise, by our optimiser, in which a learned potential only chooses the next point. Each energy is then a single point with a search for lower electronic states, magnetic ones included. The values in HSE06-D3(BJ), rev-vdW-DF2, RPBE and ωB97M-V are such single points on r²SCAN+rVV10's structures, and not those methods' own minima or saddles. RPBE has no dispersion term, so can put a state that dispersion binds, as it does a large adsorbed molecule, far too high.", "search": "Each changed surface was searched with the potential PET-MAD-S 1.6, learned from r²SCAN without spin, with D3(BJ) added, in 144 to 480 relaxations from random starts, short hot dynamics, ligands placed anew and hops of anions. Only forms in which every ligand is whole and bonded to the reacting atom, and no other metal atom has moved by over 1.6 Å, were counted. Those counts include a deeper search, from new starts and with more moves of anions, for the surface without its Sr atom and 2 F. The vacancy was also searched without the limit on moves, which gained 0.1 eV at most. Molecules' shapes and spins were searched with the learned potential OrbMol-v2. DFT relaxed the lowest one or few of each, and its own lowest is given. A lower form may exist.", "crystal": "The bulk crystal is SrF₂ in the space group Fm-3m, relaxed in r²SCAN+rVV10, with a 6×6×6 mesh of k-points."}, "known_errors": ["This sort missed our check against the temperatures at which chlorosilanes and TiCl₄ begin to etch fluoride powders, which tests only an order. Over 17 cases, the energy of an atom's whole removal from one flat face in r²SCAN+rVV10 put 28 of 38 like pairs (74%) in the measured order, where the mark was 75% and chance gives 50%. Those cases rest on seven slabs, and no other ligand or sort of surface was tested.", "A search with twice the effort and another seed led DFT to a form of one of the changed surfaces over 0.1 eV lower in 11 of 46 repeated cases (by up to 1.33 eV). Those repeats were made without any deeper search. On halides, slabs with 1.5 to 2.1 times the atoms changed 12 cases' energies by 0.076 eV on average (2.1% of their mean size), and by at most 0.22. VASP, on the same structures and where it found the same total moments, changed 26 cases' energies by 0.035 eV on average (1.3% of their mean size), and by at most 0.18. A finer k-mesh changed 24 cases' energies by 0.007 eV on average (0.2% of their mean size), and by at most 0.08.", "With two or more ligands on the atom, one search alone can miss a far lower form. ", "Molecules and crystals passed our check of the changes between like cases, against measured or tabulated enthalpies, which include the vibrations that these energies lack. r²SCAN+rVV10's mean errors, with their shares of the enthalpies' mean size, were 0.17 eV (5%) for 19 sublimations of halides, 0.10 eV (9%) for 13 gaseous dimers and adducts, 0.31 eV (33%) for 9 gas reactions that each exchange two to four F for Cl (half of it from InF₃ alone) and 0.33 eV (35%) for 4 reactions that form gaseous acetylacetonates. In the first two groups its values mostly lie above the enthalpies. On r²SCAN+rVV10's structures the four shares were 4, 8, 50 and 52% in HSE06-D3(BJ); 11, 10, 39 and 46% in rev-vdW-DF2; 43, 42, 41 and 53% in RPBE; 4, 5, 35 and 24% in ωB97M-V.", "Energies are electronic ones, extrapolated to no smearing, with no zero-point, thermal or entropy terms and no spin–orbit coupling. They hold for this slab and coverage, and the slab's size wasn't varied for this case.", "These are differences between minima. No barrier was calculated, nor any decomposition of the ligands, and each gas is the one written molecule, though some would condense or form larger ones."], "values": [{"quantity": "energy to take up the last ligand from its acid", "definition": "[the starting surface] + HI → [the surface with 1 I on its Sr atom and 1 F fewer] + HF", "eV": {"r²SCAN+rVV10": -0.26, "HSE06-D3(BJ)": -0.52, "rev-vdW-DF2": -0.11, "RPBE": 0.03, "ωB97M-V": -0.29}, "agreement": "The 4 methods with dispersion agree on the sign, and span 0.41 eV, or 158% of r²SCAN+rVV10's value."}, {"quantity": "energy for the atom to leave with its ligands", "definition": "[the surface with 1 I on its Sr atom and 1 F fewer] → [the surface without its Sr atom and 2 F] + SrFI", "eV": {"r²SCAN+rVV10": 6.58, "HSE06-D3(BJ)": 6.6, "rev-vdW-DF2": 6.01, "RPBE": 4.64, "ωB97M-V": 6.65}, "agreement": "The 4 methods with dispersion agree on the sign, and span 0.64 eV, or 10% of r²SCAN+rVV10's value. RPBE, without dispersion, has the same sign as r²SCAN+rVV10."}, {"quantity": "energy for the atom to leave as its plain halide", "definition": "[the starting surface] → [the surface without its Sr atom and 2 F] + SrF₂", "eV": {"r²SCAN+rVV10": 6.8, "HSE06-D3(BJ)": 6.65, "rev-vdW-DF2": 6.22, "RPBE": 5.05, "ωB97M-V": 6.88}, "agreement": "The 4 methods with dispersion agree on the sign, and span 0.66 eV, or 10% of r²SCAN+rVV10's value. RPBE, without dispersion, has the same sign as r²SCAN+rVV10."}, {"quantity": "energy of the whole removal from this site", "definition": "[the starting surface] + HI → [the surface without its Sr atom and 2 F] + SrFI + HF", "eV": {"r²SCAN+rVV10": 6.32, "HSE06-D3(BJ)": 6.08, "rev-vdW-DF2": 5.9, "RPBE": 4.67, "ωB97M-V": 6.36}, "agreement": "The 4 methods with dispersion agree on the sign, and span 0.46 eV, or 7% of r²SCAN+rVV10's value. RPBE, without dispersion, has the same sign as r²SCAN+rVV10."}, {"quantity": "energy of the whole removal from the bulk crystal", "definition": "[one Sr atom's share of the bulk crystal] + HI → SrFI + HF", "eV": {"r²SCAN+rVV10": 4.16, "HSE06-D3(BJ)": 4.02, "rev-vdW-DF2": 3.88, "RPBE": 2.91, "ωB97M-V": 4.12}, "agreement": "The 4 methods with dispersion agree on the sign, and span 0.28 eV, or 7% of r²SCAN+rVV10's value. RPBE, without dispersion, has the same sign as r²SCAN+rVV10."}, {"quantity": "energy to take up the last ligand from another reagent", "definition": "[the starting surface] + SiI₄ → [the surface with 1 I on its Sr atom and 1 F fewer] + SiFI₃", "eV": {"r²SCAN+rVV10": -0.83, "HSE06-D3(BJ)": -0.89, "rev-vdW-DF2": -0.61, "RPBE": -0.45, "ωB97M-V": -0.87}, "agreement": "The 4 methods with dispersion agree on the sign, and span 0.28 eV, or 34% of r²SCAN+rVV10's value. RPBE, without dispersion, has the same sign as r²SCAN+rVV10."}, {"quantity": "energy of the whole removal from this site by that reagent", "definition": "[the starting surface] + SiI₄ → [the surface without its Sr atom and 2 F] + SrFI + SiFI₃", "eV": {"r²SCAN+rVV10": 5.75, "HSE06-D3(BJ)": 5.71, "rev-vdW-DF2": 5.4, "RPBE": 4.19, "ωB97M-V": 5.79}, "agreement": "The 4 methods with dispersion agree on the sign, and span 0.39 eV, or 7% of r²SCAN+rVV10's value. RPBE, without dispersion, has the same sign as r²SCAN+rVV10."}], "states": {"about": "All of these are r²SCAN+rVV10's, unless a key names another method. An atom's number is its place in the cell, and a bonded neighbour is any atom within about 1.3 times the sum of the covalent radii. A slab's gap and edges are those of the whole thin slab at its k-points, surface states and underside included, so they aren't the material's own. Where a molecule has no bound empty level, its LUMO is a state of its box. The dipole is the whole cell's, and is positive where its positive end is on top. Numbers differ from state to state. Positions are those of the reacting atom, its ligands and their bonded neighbours, or of the atoms around a vacancy, with the vacuum along +z.", "each": [{"state": "the starting surface", "formula": "Sr₂₇F₅₄", "bonded_neighbours_Å": {"Sr21": "F45 2.47, F70 2.49, F71 2.49, F65 2.49, F43 2.50, F63 2.50, F44 2.50"}, "bonds_that_tie_it_to_the_surface_Å": {"Sr21": [2.47, 2.49, 2.49, 2.49, 2.5, 2.5, 2.5]}, "bader_charges_e": {"Sr21": 1.72}, "gap_eV": {"r²SCAN+rVV10": 7.2, "HSE06-D3(BJ)": 8.32}, "band_edges_from_the_vacuum_eV": {"r²SCAN+rVV10": {"highest_filled": -8.15, "lowest_empty": -0.95}, "HSE06-D3(BJ)": {"highest_filled": -9.22, "lowest_empty": -0.9}}, "dipole_e_Å": 0.0, "positions_Å": "Sr21 10.19 3.53 13.45; F43 10.19 1.17 12.61; F44 12.23 4.70 12.61; F45 10.19 3.53 10.98; F63 8.15 4.70 12.61; F65 12.23 2.35 14.26; F70 10.19 5.88 14.25; F71 8.15 2.35 14.26"}, {"state": "the surface with 1 I on its Sr atom and 1 F fewer", "formula": "Sr₂₇IF₅₃", "bonded_neighbours_Å": {"Sr21": "F43 2.44, F69 2.44, F64 2.44, F44 2.48, F70 2.50, F62 2.50, I81 3.34"}, "bonds_that_tie_it_to_the_surface_Å": {"Sr21": [2.44, 2.44, 2.44, 2.48, 2.5, 2.5]}, "ligands'_bonds_to_metal_atoms_Å": ["I: I81–Sr19 3.35, I81–Sr21 3.34, I81–Sr24 3.34"], "rise_from_its_starting_place_Å": 0.01, "bader_charges_e": {"Sr21": 1.69, "I81": -0.79}, "gap_eV": {"r²SCAN+rVV10": 5.16, "HSE06-D3(BJ)": 5.61}, "band_edges_from_the_vacuum_eV": {"r²SCAN+rVV10": {"highest_filled": -6.67, "lowest_empty": -1.51}, "HSE06-D3(BJ)": {"highest_filled": -7.09, "lowest_empty": -1.48}}, "dipole_e_Å": -0.44, "positions_Å": "Sr19 6.02 3.59 13.46; Sr21 10.29 3.58 13.45; Sr24 8.15 -0.12 13.46; F43 12.26 4.72 12.58; F44 10.21 3.54 10.97; F62 8.15 4.60 12.65; F64 12.26 2.36 14.21; F69 10.21 5.91 14.21; F70 10.10 1.23 12.66; I81 8.15 2.35 15.71"}, {"state": "HI", "formula": "HI", "bonded_neighbours_Å": {"H1": "I2 1.61"}, "bader_charges_e": {"H1": -0.06, "I2": 0.06}}, {"state": "HF", "formula": "HF", "bonded_neighbours_Å": {"H1": "F2 0.92"}, "bader_charges_e": {"H1": 0.72, "F2": -0.72}}, {"state": "the surface without its Sr atom and 2 F", "formula": "Sr₂₆F₅₂", "other_starts_relaxed_by_dft_lie_higher_by_eV": [0.28, 0.48], "bonded_neighbours_Å": {"F62": "Sr20 2.35, Sr19 2.44, Sr18 2.46", "F42": "Sr26 2.36, Sr23 2.44, Sr8 2.46", "F43": "Sr21 2.41, Sr24 2.41, Sr9 2.51", "F44": "Sr9 2.38, Sr18 2.38, Sr8 2.38", "F68": "Sr19 2.34, Sr23 2.34", "Sr20": "F62 2.35, F50 2.39, F51 2.41, F69 2.43, F52 2.46, F65 2.49", "Sr26": "F42 2.36, F50 2.38, F53 2.41, F63 2.43, F56 2.46, F65 2.48", "Sr24": "F58 2.36, F61 2.40, F43 2.41, F67 2.44, F56 2.46, F64 2.47"}, "gap_eV": {"r²SCAN+rVV10": 5.98, "HSE06-D3(BJ)": 7.01}, "dipole_e_Å": 0.24, "positions_Å": "Sr20 8.00 7.05 13.36; Sr24 8.29 14.25 13.37; Sr26 6.03 10.44 13.36; F42 4.12 11.61 12.62; F43 6.28 15.40 12.67; F44 10.20 3.54 10.73; F62 8.04 4.81 12.62; F68 7.66 2.07 14.63"}, {"state": "SrFI", "formula": "SrIF", "bonded_neighbours_Å": {"Sr1": "F2 2.08, I3 3.02"}, "bader_charges_e": {"Sr1": 1.65, "F2": -0.82, "I3": -0.82}, "homo_lumo_gap_eV": {"r²SCAN+rVV10": 3.93, "HSE06-D3(BJ)": 3.99}, "positions_Å": "Sr1 8.26 7.77 8.40; F2 6.61 6.62 7.87; I3 9.38 10.50 7.77"}, {"state": "SrF₂", "formula": "SrF₂", "bonded_neighbours_Å": {"Sr1": "F3 2.11, F2 2.11"}, "bader_charges_e": {"Sr1": 1.68, "F3": -0.84}}, {"state": "SiI₄", "formula": "SiI₄", "bonded_neighbours_Å": {"Si1": "I5 2.44, I3 2.44, I2 2.44, I4 2.44"}, "bader_charges_e": {"Si1": 2.04, "I5": -0.51}}, {"state": "SiFI₃", "formula": "SiI₃F", "bonded_neighbours_Å": {"Si1": "F2 1.58, I5 2.42, I3 2.42, I4 2.42"}, "bader_charges_e": {"Si1": 2.5, "F2": -0.87, "I5": -0.54}}]}, "run_times": ["r²SCAN+rVV10 relaxation in our DFT code, with the learned potential PET-MAD choosing the steps, 8 runs (78 to 81 atoms): 25 to 84 s each on 16 vCPUs (AMD EPYC).", "r²SCAN+rVV10 single point in our DFT code, with a search for lower electronic states, 8 runs (78 to 81 atoms): 33 to 51 s each on 16 vCPUs (AMD EPYC).", "search for low forms with the learned potential PET-MAD and D3(BJ), 5 runs (78 to 81 atoms): 736 to 2,594 s each on 16 vCPUs (AMD EPYC, Intel Xeon).", "search for low forms with the learned potential PET-MAD and D3(BJ) (81 atoms): 1,567 s on 32 vCPUs (AMD EPYC).", "rev-vdW-DF2 single point in our DFT code, with a search for lower electronic states, 4 runs (78 to 81 atoms): 29 to 105 s each on 16 vCPUs (AMD EPYC, Intel Xeon).", "RPBE single point in our DFT code, with a search for lower electronic states, 4 runs (78 to 81 atoms): 20 to 111 s each on 16 vCPUs (AMD EPYC, Intel Xeon).", "HSE06-D3(BJ) single point in our DFT code, with a search for lower electronic states, 3 runs (78 to 81 atoms): 13 to 14 s each on one H200.", "ωB97M-V single point in our DFT code, with a search for lower electronic states, 2 runs (78 to 81 atoms): 20 to 23 s each on one H200.", "HSE06-D3(BJ) single point in our DFT code, with a search for lower electronic states (81 atoms): 14 s on one H100.", "ωB97M-V single point in our DFT code, with a search for lower electronic states, 2 runs (78 to 81 atoms): 22 to 27 s each on one H100.", "search for a molecule's low forms with the learned potential OrbMol-v2, 6 runs (2 to 5 atoms): 8 to 16 s each on 8 vCPUs (AMD EPYC).", "r²SCAN+rVV10 relaxation of a molecule in our DFT code, with the learned potential OrbMol-v2 choosing the steps, 6 runs (2 to 5 atoms): 12 to 32 s each on 16 vCPUs (AMD EPYC).", "r²SCAN+rVV10 single point of a molecule in our DFT code, with a search for lower electronic states, 6 runs (2 to 5 atoms): 29 to 69 s each on 8 vCPUs (AMD EPYC).", "rev-vdW-DF2 single point of a molecule in our DFT code, with a search for lower electronic states, 6 runs (2 to 5 atoms): 18 to 34 s each on 8 vCPUs (AMD EPYC).", "RPBE single point of a molecule in our DFT code, with a search for lower electronic states, 6 runs (2 to 5 atoms): 9 to 18 s each on 8 vCPUs (AMD EPYC).", "HSE06-D3(BJ) single point of a molecule in our DFT code, with a search for lower electronic states, 4 runs (2 to 3 atoms): 19 to 33 s each on 8 vCPUs (AMD EPYC).", "ωB97M-V single point of a molecule in our DFT code, with a search for lower electronic states, 4 runs (2 to 3 atoms): 66 to 90 s each on 8 vCPUs (AMD EPYC).", "HSE06-D3(BJ) single point of a molecule in our DFT code, with a search for lower electronic states, 2 runs (5 atoms): 11 to 17 s each on one H200.", "ωB97M-V single point of a molecule in our DFT code, with a search for lower electronic states, 2 runs (5 atoms): 18 to 20 s each on one H200.", "r²SCAN+rVV10 single point of the bulk crystal in our DFT code, with a search for lower electronic states (3 atoms): 4 s on 16 vCPUs (AMD EPYC).", "rev-vdW-DF2 single point of the bulk crystal in our DFT code, with a search for lower electronic states (3 atoms): 4 s on 16 vCPUs (AMD EPYC).", "RPBE single point of the bulk crystal in our DFT code, with a search for lower electronic states (3 atoms): 3 s on 16 vCPUs (AMD EPYC).", "HSE06-D3(BJ) single point of the bulk crystal in our DFT code, with a search for lower electronic states (3 atoms): 30 s on 16 vCPUs (AMD EPYC).", "ωB97M-V single point of the bulk crystal in our DFT code, with a search for lower electronic states (3 atoms): 18 s on one H200."]}